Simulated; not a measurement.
{"formula": "CrMn2FeN", "space_group": "P4/mmm", "property": "magnetic ground state among collinear orders", "method": {"name": "r²SCAN", "program": "dft", "known_error": "On metals of V to Ni other than oxides and halides in our tests, it told rightly whether a magnet has a net moment or is an antiferromagnet in 82 of 96, made strong magnets' net moments 14% too large on average, and gave moments to 13 of 22 that have no magnetic order. Its competing phases and elements may have used any of our builds. Put on one zero, their energies agreed within 0.13 meV per atom in nine of ten, but about one magnetic run in fifty ended in another state."}, "notes": ["The moments are spins alone, and a site's is that within a sphere whose radius is about 0.4 of its atom's shortest bond.", "Moments that are too large can reverse the polarisation's sign, as they do in iron.", "In our tests r²SCAN made most magnetic metals' net moments too large, a few by over half. A weak moment can be several times too large, and even a large one may not be real.", "r²SCAN puts the magnetic metals Cr, Fe and Co too low in energy beside many of their compounds, so this crystal's energy above the hull may be too high."], "caution": "Some of these results are doubtful; see the notes after them.", "values": {"magnetic_order": "ferrimagnetic", "kind_of_order_is_decided_in_this_method": true, "net_moment_μB_per_formula_unit": 6.43, "magnetisation_T": 1.24, "site_moments_μB": {"Cr": -2.35, "Mn": 2.99, "Fe": 2.9}, "spin_polarisation_at_fermi_level_percent": -36, "list_of_orders": [{"order": "the ground state's order (spins opposed in all of the Cr–Mn pairs at 2.76 Å, none of the Fe–Mn pairs at 2.76 Å, none of the Cr–Cr pairs at 3.87 Å and none of the bridged Mn–Mn pairs at 3.95 Å)", "energy_meV_per_magnetic_atom": -119}, {"order": "Cr and Fe opposed to Mn (spins opposed in all of the Cr–Mn pairs at 2.76 Å, all of the Fe–Mn pairs at 2.76 Å, none of the Cr–Cr pairs at 3.87 Å and none of the bridged Mn–Mn pairs at 3.95 Å)", "energy_meV_per_magnetic_atom": -14.5}, {"order": "spins opposed in half of the Cr–Mn pairs at 2.76 Å, half of the Fe–Mn pairs at 2.76 Å, all of the Cr–Cr pairs at 3.87 Å and none of the bridged Mn–Mn pairs at 3.95 Å", "energy_meV_per_magnetic_atom": -9.1}, {"order": "parallel spins (1.7 μB on Cr)", "energy_meV_per_magnetic_atom": 0}, {"order": "spins opposed in half of the Cr–Mn pairs at 2.76 Å, half of the Fe–Mn pairs at 2.76 Å, all of the Cr–Cr pairs at 3.87 Å and all of the bridged Mn–Mn pairs at 3.95 Å", "energy_meV_per_magnetic_atom": 58}, {"order": "Cr and Mn opposed to Fe (spins opposed in none of the Cr–Mn pairs at 2.76 Å, all of the Fe–Mn pairs at 2.76 Å, none of the Cr–Cr pairs at 3.87 Å and none of the bridged Mn–Mn pairs at 3.95 Å)", "energy_meV_per_magnetic_atom": 82}]}, "structure": {"cell": {"a": 3.949, "c": 3.868}, "sites": [["Cr", "1a", 0, 0, 0], ["Mn", "2e", 0, 0.5, 0.5], ["Fe", "1c", 0.5, 0.5, 0], ["N", "1b", 0, 0, 0.5]], "relaxed_in": "r²SCAN", "starting_structure": "a calculated one from the Alexandria database"}, "ground_state": {"method": "r²SCAN", "program": "dft", "energy_above_hull_meV_per_atom": 136}, "notes_on_the_results": {"notes": ["By their coarse meshes of k-points, the list's energies can be several meV off.", "The polarisation is averaged over about 0.1 eV, and is negative since it favours the minority spin.", "Spins are opposed in all of the Cr–Mn pairs at 2.76 Å and in none of the Fe–Mn pairs at 2.76 Å. The pairs that N bridges at over 140° are Cr–N–Cr at 3.87 Å (180°), all parallel; and Mn–N–Mn at 3.95 Å (180°), all parallel.", "This is the lowest state found from 27 collinear starts. The list's distances and energies, per Cr or Mn or Fe atom, are from rougher runs with fewer k-points, on one structure close to the final one. With the two compared states relaxed and with the full k-points, this state lies 115 meV per Cr or Mn or Fe atom below parallel spins. The list leaves out further states, from +2.6 up.", "Parallel spins gain 7.3 meV per Cr or Mn or Fe atom when they are relaxed from the opposed order's symmetrised structure and larger moments. The comparison of the orders is with that state."]}}